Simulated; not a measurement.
{"formula": "RhOF", "space_group": "Pmmn", "property": "lattice thermal conductivity", "of": {"temperature_K": 300}, "method": {"name": "the phonons' Boltzmann equation with three-phonon, four-phonon and isotope scattering, and wave-like tunnelling between branches, on forces from r²SCAN+rVV10", "program": "The DFT code, phono3py 4.13 and FourPhonon 1.3, with our own scripts for the force constants", "known_error": "In our test of r²SCAN+rVV10 near 300 K on 14 crystals of layers or chains, and none of molecules, it was typically a factor of 1.4 from the measured value, and mostly too high."}, "notes": ["The conductivity is a mean over directions, for the perfect lattice as it is at 0 K, whether or not that survives to this temperature.", "The force constants were fitted to the forces in 156 randomly displaced supercells, with Born charges found by perturbation theory with r²SCAN.", "Across weak bonds the value is the least sure: in three layered crystals, other random supercells moved it by 11 to 24%, and the ratio of the best direction to the worst by up to 37%.", "The strongest bonds set the cubic forces' share, which says little of a loosely held atom.", "The carriers' medians are weighted by the heat that each mode carries, and that of the free path needn't be the product of the other two. These medians follow whichever modes still carry the heat, so more scattering can raise them.", "The carriers' speed along a direction is only its part that way, and the figures that name no direction are of the mean.", "Branches are counted from the lowest at each wavevector.", "The phonons' mesh has 1,989 wavevectors, and a listed mode's share of the heat is that of all its equivalent wavevectors together. The modes nearest Γ also stand for the longer waves that the mesh misses, so their shares, and those of the lowest frequencies, depend on the mesh.", "The grains' walls are taken to scatter every phonon. The values by axis within one grain include tunnelling.", "The crystal is taken as perfectly ordered, and any mixing of its elements on one kind of site, as in a solid solution, would usually lower the conductivity, and greatly if their masses differ widely.", "Wavevectors q are in the reciprocal axes of the conventional cell."], "caution": "Some of these results are doubtful; see the notes after them.", "structure": {"origin_choice": 2, "cell": {"a": 3.087, "b": 4.016, "c": 5.502}, "sites": [["Rh", "2a", 0.25, 0.25, 0.157], ["O", "2b", 0.25, 0.75, 0.0806], ["F", "2b", 0.25, 0.75, 0.6058]], "relaxed_in": "r²SCAN+rVV10", "starting_structure": "a calculated one from the Open Quantum Materials Database"}, "values": {"conductivity_W_per_m_K": 64, "conductivity_by_axis_W_per_m_K": {"a": 140, "b": 47, "c": 6.2}, "isotopically_pure_conductivity_W_per_m_K": 64, "conductivity_in_100_nm_grains_W_per_m_K": 33, "conductivity_by_axis_within_one_100_nm_grain_W_per_m_K": {"a": 70, "b": 26, "c": 3.5}, "frequency_below_which_heat_is_carried_in_100_nm_grains_cm-1": {"50%": 147, "90%": 247}, "percent_of_heat_by_the_lowest_three_branches_in_100_nm_grains": 67, "lattice_thermal_diffusivity_mm2_per_s": 23, "isochoric_heat_capacity_MJ_per_m3_K": 2.73, "heat_carriers": {"median_free_path_nm": 97, "median_speed_km_per_s": 3.6, "median_lifetime_ps": 20, "percent_of_heat_capacity_that_carries_half_the_heat": 4.9}, "heat_carriers_along_the_best_direction": {"median_speed_km_per_s": 3.5, "median_lifetime_ps": 20, "percent_of_heat_capacity_that_carries_half_the_heat": 3.5}, "heat_carriers_along_the_worst_direction": {"median_speed_km_per_s": 1.4, "median_lifetime_ps": 25, "percent_of_heat_capacity_that_carries_half_the_heat": 0.74}, "frequency_below_which_heat_is_carried_cm-1": {"50%": 125, "90%": 218}, "percent_of_heat_by_frequency_cm-1": {"0 to 50": 11, "50 to 100": 26, "100 to 150": 24, "150 to 200": 22, "200 to 250": 10, "250 to 300": 3, "over 300": 3}, "percent_of_heat_by_branch": {"1": 20, "2": 29, "3": 26, "4": 9, "5": 4, "6": 5, "7 to 18": 7}, "modes_that_carry_the_most_heat": [{"branch": 3, "at": "q = (1/17, 0, 0)", "equivalent_wavevectors": 2, "frequency_cm-1": 42, "speed_km_per_s": 6.6, "lifetime_ps": 210, "percent_of_heat": 1.9}, {"branch": 2, "at": "q = (1/17, 1/13, 0)", "equivalent_wavevectors": 4, "frequency_cm-1": 42, "speed_km_per_s": 4.5, "lifetime_ps": 130, "percent_of_heat": 1.0}, {"branch": 2, "at": "q = (1/17, 1/13, 1/9)", "equivalent_wavevectors": 8, "frequency_cm-1": 44, "speed_km_per_s": 4.3, "lifetime_ps": 75, "percent_of_heat": 0.9}, {"branch": 3, "at": "q = (1/17, 0, 1/9)", "equivalent_wavevectors": 4, "frequency_cm-1": 45, "speed_km_per_s": 6.1, "lifetime_ps": 62, "percent_of_heat": 0.9}, {"branch": 3, "at": "q = (1/17, 1/13, 1/9)", "equivalent_wavevectors": 8, "frequency_cm-1": 57, "speed_km_per_s": 5.8, "lifetime_ps": 39, "percent_of_heat": 0.9}, {"branch": 2, "at": "q = (0, 1/13, 0)", "equivalent_wavevectors": 2, "frequency_cm-1": 20, "speed_km_per_s": 3.1, "lifetime_ps": 400, "percent_of_heat": 0.8}, {"branch": 3, "at": "q = (1/17, 1/13, 0)", "equivalent_wavevectors": 4, "frequency_cm-1": 55, "speed_km_per_s": 6.0, "lifetime_ps": 60, "percent_of_heat": 0.8}, {"branch": 3, "at": "q = (0, 1/13, 1/9)", "equivalent_wavevectors": 4, "frequency_cm-1": 52, "speed_km_per_s": 6.7, "lifetime_ps": 42, "percent_of_heat": 0.7}], "heat_capacity_weighted_anharmonic_linewidth_percent_of_frequency": 0.51, "cubic_forces_at_classical_thermal_displacements_percent_of_harmonic": 14, "four_phonon_percent_of_heat_carrying_phonons_scattering": 12, "tunnelling_percent_of_conductivity": 0}, "ground_state": {"method": "r²SCAN+rVV10", "program": "dft", "energy_above_hull_meV_per_atom": 65, "magnetic_order": "none"}, "notes_on_the_results": {"notes": ["The conductivity would be 22% higher without four-phonon scattering, and 20% lower in the relaxation-time approximation.", "Our own correction for the longest sound waves, which phono3py's mesh samples poorly, gives 4% of the conductivity.", "By the fitted force constants, the lowest optical mode at Γ is 136 cm⁻¹, moving the atoms mostly along b, with 80% of its kinetic energy on F and 14% on O; and the lowest mode of the waves that double the cell, at q = (0, 0, 1/2), is 39 cm⁻¹, moving the atoms mostly along b, with 80% of its kinetic energy on Rh and 17% on O. Under 40 cm⁻¹ the fit can be off by tens of cm⁻¹, and can hide a weak instability. A mode can be low because its atoms are heavy, so these shares needn't show which atom is held most loosely.", "A separate calculation of its harmonic spectrum, by frozen waves, found no imaginary mode at its own wavevectors.", "The remaining notes are on the crystal's structure and ground state.", "In our tests on compounds of Rh, Ir, Pd, Pt or Au with oxygen or a halogen, so narrow a gap in r²SCAN+rVV10 was typically 45 to 65% narrower than HSE06's, which may itself be too wide."]}, "run_times": {"this_property": ["Drawing of randomly displaced supercells: 1 s on 4 vCPUs (AMD EPYC).", "r²SCAN+rVV10 single point, 50 runs: from 5 s (24 atoms, 36 k-points) to 16 s (30 atoms, 24 k-points) on 16 vCPUs, summing to 6.5 min.", "r²SCAN+rVV10 single point, 110 runs: from 6 s (18 atoms, 24 k-points) to 24 s (30 atoms, 18 k-points) on 4 vCPUs, summing to 26 min.", "r²SCAN DFPT permittivity and Born charges with their ground state (6 atoms, 540 k-points, further k-points of its own for the field's response): 23 s on 16 vCPUs (Intel Xeon).", "phono3py and FourPhonon, phonon Boltzmann transport with three-phonon scattering and randomly sampled four-phonon processes, after a fit of force constants to given forces (6 atoms, 1,989 three-phonon q-points): 3.9 min on 16 vCPUs (AMD EPYC).", "Together these used 4.6 vCPU-hours."]}}